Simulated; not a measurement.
{"formula": "Cs2HgSe2", "space_group": "Pbam", "property": "relaxed structure and ground state", "method": {"name": "PBE", "program": "VASP 6.6.1", "in_general": "The crystal is relaxed with density functional theory in VASP, a plane-wave PAW code, using PBE, a GGA functional, with spin. DFT starts from a learned potential's guess (PET-MAD or PET-OMat) where that lies near the starting structure, and from the starting structure too where the guess goes far. A few collinear magnetic orders are tried wherever a moment survives, and the relaxation keeps the starting symmetry unless such an order lowers it. All this is at 0 K, for perfectly ordered crystals, without zero-point energy, spin–orbit coupling, a Hubbard U or long-range dispersion forces. VASP gives the energies, forces and stresses, and our own optimiser moves the atoms and the cell, with the stress corrected for the finite cutoff."}, "values": {"volume_Å3_per_atom": 43.69, "density_g_per_cm3": 4.75, "formation_energy_eV_per_atom": -0.9, "band_gap_eV": 1.82, "least_direct_gap_eV": 1.84, "magnetic_order": "none"}, "structure": {"cell": {"a": 8.454, "b": 10.617, "c": 4.867}, "sites": [["Cs", "4g", 0.112, 0.3336, 0], ["Hg", "2b", 0, 0, 0.5], ["Se", "4h", 0.2337, 0.5934, 0.5]], "relaxed_in": "PBE", "starting_structure": "a measured one from the Crystallography Open Database", "before_relaxation": {"space_group": "Pbam", "cell": {"a": 8.185, "b": 10.33, "c": 4.711}, "sites": [["Cs", "4g", 0.1078, 0.3331, 0], ["Hg", "2b", 0, 0, 0.5], ["Se", "4h", 0.2302, 0.5944, 0.5]]}}, "measured": ["Measured at 100 K: a = 8.185 Å, b = 10.330 Å and c = 4.711 Å (Donsbach and Dehnen, Inorganic Chemistry Frontiers, 2016; COD 4349600). The relaxed volume is 9.7% larger. In the measured cell, the relaxed fractional coordinates put every atom within 0.04 Å of its measured place."], "notes_on_the_results": {"notes": ["Relaxed Cs₂HgSe₂: space group Pbam, 10 atoms in the primitive cell, 43.69 Å³ per atom, 4.75 g/cm³", "Neighbours: Cs has 6 Se (2 at 3.76, 2 at 3.82 and 2 at 3.88 Å) [distorted CsSe₆ trigonal prism]. Hg has 2 Se at 2.46 Å (180° apart). Se has 1 Hg at 2.46 Å and 6 Cs (2 at 3.76, 2 at 3.82 and 2 at 3.88 Å).", "Formation energy: −0.900 eV per atom, from bcc Cs (space group Im-3m), simple cubic Hg (space group Pm-3m, not its usual form) and trigonal Se (space group P3_121).", "Magnetism: no moments survive from a start with parallel spins.", "Band gap (PBE): 1.82 eV, indirect, from the zone-boundary point k = (0.5, 0, 0) to Γ. The least direct gap is 1.84 eV, at Γ. Here k is in the reciprocal axes of the conventional cell."]}, "run_times": {"this_calculation": ["VASP, PBE single point (10 atoms, 12 k-points, spin-polarised, light settings): 44 s on 16 vCPUs (Intel Xeon).", "The learned potential PET-OMat, finite-difference Hessian to precondition DFT's relaxation, 2 runs (10 atoms): 8 to 10 s each on 4 vCPUs (AMD EPYC).", "VASP, PBE relaxation, 2 runs (10 atoms): 2.2 min (12 k-points, 4 steps) and 3.1 min (54 k-points, 3 steps) on 16 vCPUs (AMD EPYC).", "VASP, PBE single point with band energies (10 atoms, 24 k-points, bands at 66 k-points): 2.0 min on 16 vCPUs (Intel Xeon).", "Together these used 2.2 vCPU-hours."]}}